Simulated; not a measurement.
{"formula": "NaSrBiCl6", "space_group": "P-31c", "property": "relaxed structure and formation energy", "method": {"name": "r²SCAN+rVV10", "program": "dft"}, "notes": ["A learned potential took the relaxation's first steps, and DFT finished it. No distortion of lower symmetry was looked for, except any that an order of spins or orbitals brings, so the crystal may be unstable against one.", "The values with spin–orbit coupling rest on a further run, with no atom moved. All the others leave it out. In our tests on four compounds of Pb, formation energies lay 0.12 eV per atom below measured enthalpies on average without the coupling, and 0.03 below with it.", "The hull is built from a list of measured and predicted phases of these elements, in the same method. Most of those were relaxed by a learned potential and then loosely by DFT, which in a few left the potential's cell as it was.", "Without spin–orbit coupling, which lowers free atoms of Tl, Pb, Bi and Po, the cohesive energy is too high.", "The formation energy is relative to bcc Na, fcc Sr (ferromagnetic in r²SCAN+rVV10, unlike the real metal; the moments lower that metal by about 8 meV per Sr atom), rhombohedral Bi and Cl₂ molecules.", "Our list of phases has no other structure of this formula, so none was compared.", "Without spin–orbit coupling, the gap in r²SCAN+rVV10 of a compound of Pb, Bi or Po can be far wider than the real one, as it is in PbTe and Bi₂Te₃.", "With spin–orbit coupling a gap in r²SCAN+rVV10 is usually too narrow, so it needn't be nearer the real one than the gap without."], "structure": {"cell": {"a": 7.156, "c": 11.829}, "sites": [["Na", "2b", 0, 0, 0], ["Sr", "2c", "1/3", "2/3", 0.25], ["Bi", "2d", "2/3", "1/3", 0.25], ["Cl", "12i", 0.0177, 0.3488, 0.6228]], "relaxed_in": "r²SCAN+rVV10", "before_relaxation": {"source": "a calculated one from the Alexandria database", "space_group": "P-31c", "cell": {"a": 7.267, "c": 12.404}, "sites": [["Na", "2b", 0, 0, 0], ["Sr", "2c", "1/3", "2/3", 0.25], ["Bi", "2d", "2/3", "1/3", 0.25], ["Cl", "12i", 0.0183, 0.3539, 0.627]]}}, "values": {"formation_energy_eV_per_atom": -1.964, "energy_above_hull_meV_per_atom": 38, "cohesive_energy_eV_per_atom": 3.46, "band_gap_eV": 4.57, "gap_is_direct": true, "least_direct_gap_eV": 4.57, "density_g_per_cm3": 3.37, "volume_Å3_per_atom": 29.15, "magnetic_order": "none", "formation_energy_with_spin_orbit_eV_per_atom": -1.914, "band_gap_with_spin_orbit_eV": 3.45, "least_direct_gap_with_spin_orbit_eV": 3.46, "dimensions_of_bonding": 3, "is_polar": false, "nearest_neighbours_Å": {"Bi–Cl": 2.72, "Na–Cl": 2.84, "Sr–Cl": 2.88}, "neighbours": {"Na": "6 Cl at 2.84 Å [NaCl₆ octahedron, angles 84 to 96°]", "Sr": "6 Cl at 2.88 Å [SrCl₆ octahedron, angles 82 to 95°]", "Bi": "6 Cl at 2.72 Å [BiCl₆ octahedron]", "Cl": "1 Bi at 2.72 Å, 1 Na at 2.84 Å and 1 Sr at 2.88 Å"}, "lowest_mixture_of_other_formulas": [{"formula": "NaBiCl4", "space_group": "P-1", "share_of_atoms": 0.667, "formation_energy_eV_per_atom": -1.537, "structure_is_from": "our own calculations"}, {"formula": "SrCl2", "space_group": "Pnma", "share_of_atoms": 0.333, "formation_energy_eV_per_atom": -2.932, "structure_is_by_analogy": true}], "energy_above_that_mixture_meV_per_atom": 38}, "notes_on_the_results": {"notes": ["Through its 6 Cl, Na shares corners with 6 Sr and 6 Bi. Through its 6 Cl, Sr shares edges with 3 Bi, and corners with 6 Na. Through its 6 Cl, Bi shares edges with 3 Sr, and corners with 6 Na.", "The SrCl₂ in the mixture lies 9 meV per atom below a measured form, which is in space group Fm-3m (COD 1541509).", "No moments survive from a start with parallel spins.", "The band gap is direct, at a point near k = (0, 0, 0.3). The conduction bands are as low at Γ, to within 0.01 eV. Here k is in the reciprocal axes of the conventional cell."], "on_the_method": {"known_error": "On compounds with a large volume per atom in our tests, it missed measured formation enthalpies by 0.06 eV per atom and volumes by 1.7% on average. Its competing phases and elements may have used any of our builds. Put on one zero, their energies agreed within 0.13 meV per atom in nine of ten, but about one magnetic run in fifty ended in another state."}}, "run_times": {"relaxation_and_ground_state": ["The learned potential PET-MAD, first guess at the structure, which DFT may not use (18 atoms): 19 s on 4 vCPUs (AMD EPYC).", "r²SCAN+rVV10 single point, 3 runs (18 atoms): from 18 s (18 k-points) to 41 s (81 k-points) on 4 vCPUs (Intel Xeon), summing to 85 s.", "r²SCAN+rVV10 relaxation (18 atoms, 32 k-points, 5 steps): 10 s on 16 vCPUs (Intel Xeon).", "r²SCAN+rVV10 single point with band energies, 2 runs (18 atoms, 32 k-points): 11 s (bands at 10 k-points) and 21 s (bands at 25 k-points) on 16 vCPUs (Intel Xeon).", "r²SCAN+rVV10 single point with band energies (18 atoms, 32 k-points, bands at 6 k-points): 26 s on 4 vCPUs (Intel Xeon).", "r²SCAN+rVV10+SOC single point with band energies, 2 runs (18 atoms, 18 k-points): 21 s (bands at 11 k-points) and 25 s (with a search for the band edges over many further k-points) on 16 vCPUs (Intel Xeon).", "Together these used 32 vCPU-minutes."]}}